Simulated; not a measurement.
{"series": "Crystals in F-43m with 1 Mg, 1 Sb and 1 X in the primitive cell (further candidates)", "what_changes": "the element X, and at times its site or the structure's type", "about": "These values are gathered from the members' own records, and the series may have further members that aren't given here. A pair of members is compared in the methods that have both. The methods disagree on it if two put it in opposite orders, each by more than any stated margin, and it's otherwise too close to tell if one is within that margin. Signs are counted likewise. A percentage is null where the mean size is within the margin. Agreement between methods doesn't show that they're right.", "quantities": [{"quantity": "the mean ρλ at 295 K, in 1e-16 Ω m²", "methods_and_checks": ["Plane-wave PAW DFT, on perfect crystals, each at its functional's own 0 K lattice."], "members": [{"member": "MgNiSb (space group F-43m)", "note": "In HSE06 the program warned of a possible lower state, with a gap or unpaired spins, though true metals can get that warning too. A search of the primitive cell found none.", "r²SCAN": 10.5, "PBEsol": 10.3, "RPBE": 10.8, "r²SCAN with spin–orbit coupling": 10.7, "LAK": 10.5, "TASK": 10.6, "HSE06": 10.4}, {"member": "MgPdSb (space group F-43m)", "r²SCAN": 11.4, "PBEsol": 11.3, "RPBE": 11.9, "r²SCAN with spin–orbit coupling": 11.8, "LAK": 11.4, "TASK": 11.5, "HSE06": 11.4}, {"member": "MgPtSb (space group F-43m)", "r²SCAN": 11.5, "PBEsol": 11.5, "RPBE": 12.3, "r²SCAN with spin–orbit coupling": 12.5, "LAK": 11.5, "TASK": 11.6, "HSE06": 11.4}], "agreement": {"margin": 0.05, "all methods": {"on_each_member's_sign": {"agree": 3, "disagree": 0}, "on_each_pair's_order": {"agree": 2, "disagree": 0, "too_close_to_tell": 1}}, "PBEsol against r²SCAN": {"on_each_member's_sign": {"agree": 3, "disagree": 0}, "on_each_pair's_order": {"agree": 3, "disagree": 0}, "mean_difference": -0.1, "mean_absolute_difference_as_percent_of_the_mean_size": 0.9, "mean_absolute_difference_in_changes_between_members_as_percent_of_their_mean_size": 20.0}, "RPBE against r²SCAN": {"on_each_member's_sign": {"agree": 3, "disagree": 0}, "on_each_pair's_order": {"agree": 3, "disagree": 0}, "mean_difference": 0.533, "mean_absolute_difference_as_percent_of_the_mean_size": 4.8, "mean_absolute_difference_in_changes_between_members_as_percent_of_their_mean_size": 50.0}, "r²SCAN with spin–orbit coupling against r²SCAN": {"on_each_member's_sign": {"agree": 3, "disagree": 0}, "on_each_pair's_order": {"agree": 3, "disagree": 0}, "mean_difference": 0.533, "mean_absolute_difference_as_percent_of_the_mean_size": 4.8, "mean_absolute_difference_in_changes_between_members_as_percent_of_their_mean_size": 80.0}, "LAK against r²SCAN": {"on_each_member's_sign": {"agree": 3, "disagree": 0}, "on_each_pair's_order": {"agree": 3, "disagree": 0}, "mean_difference": 0.0, "mean_absolute_difference_as_percent_of_the_mean_size": 0.0, "mean_absolute_difference_in_changes_between_members_as_percent_of_their_mean_size": 0.0}, "TASK against r²SCAN": {"on_each_member's_sign": {"agree": 3, "disagree": 0}, "on_each_pair's_order": {"agree": 3, "disagree": 0}, "mean_difference": 0.1, "mean_absolute_difference_as_percent_of_the_mean_size": 0.9, "mean_absolute_difference_in_changes_between_members_as_percent_of_their_mean_size": 0.0}, "HSE06 against r²SCAN": {"on_each_member's_sign": {"agree": 3, "disagree": 0}, "on_each_pair's_order": {"agree": 2, "disagree": 0, "too_close_to_tell": 1}, "mean_difference": -0.0667, "mean_absolute_difference_as_percent_of_the_mean_size": 0.6, "mean_absolute_difference_in_changes_between_members_as_percent_of_their_mean_size": 10.0}}}, {"quantity": "the bulk's mean phonon-limited resistivity at 295 K, in µΩ cm", "methods_and_checks": ["Plane-wave PAW DFT, on perfect crystals, each at its functional's own 0 K lattice. The linearised Boltzmann equation was solved with harmonic phonons and their couplings from density-functional perturbation theory. It leaves out thermal expansion, anharmonicity, defects, and scattering by other electrons or by spins. A mean resistivity is that of the mean conductivity. A mean free path is the Fermi surface's ρλ over the resistivity, unless it's weighted by the current. This method missed its lab check. At room temperature the main method differed from the measured phonon-limited resistivities of 10 compounds by a factor of 1.6 on average (7 too low). Studies of one compound can differ by 70%. It differed from 16 less certain values, most of which include defects' resistance, by a factor of 1.9 on average (15 too low)."], "members": [{"member": "MgNiSb (space group F-43m)", "r²SCAN": 8.57, "PBEsol": 7.96, "RPBE": 9.83, "r²SCAN with spin–orbit coupling": 8.92}, {"member": "MgPdSb (space group F-43m)", "r²SCAN": 10.3, "PBEsol": 9.83, "RPBE": 12.3, "r²SCAN with spin–orbit coupling": 10.9}, {"member": "MgPtSb (space group F-43m)", "r²SCAN": 11.6, "PBEsol": 11.8, "RPBE": 15.2, "r²SCAN with spin–orbit coupling": 12.0}], "agreement": {"margin": 0.05, "all methods": {"on_each_member's_sign": {"agree": 3, "disagree": 0}, "on_each_pair's_order": {"agree": 3, "disagree": 0}}, "PBEsol against r²SCAN": {"on_each_member's_sign": {"agree": 3, "disagree": 0}, "on_each_pair's_order": {"agree": 3, "disagree": 0}, "mean_difference": -0.293, "mean_absolute_difference_as_percent_of_the_mean_size": 4.2, "mean_absolute_difference_in_changes_between_members_as_percent_of_their_mean_size": 26.7}, "RPBE against r²SCAN": {"on_each_member's_sign": {"agree": 3, "disagree": 0}, "on_each_pair's_order": {"agree": 3, "disagree": 0}, "mean_difference": 2.29, "mean_absolute_difference_as_percent_of_the_mean_size": 22.5, "mean_absolute_difference_in_changes_between_members_as_percent_of_their_mean_size": 77.2}, "r²SCAN with spin–orbit coupling against r²SCAN": {"on_each_member's_sign": {"agree": 3, "disagree": 0}, "on_each_pair's_order": {"agree": 3, "disagree": 0}, "mean_difference": 0.45, "mean_absolute_difference_as_percent_of_the_mean_size": 4.4, "mean_absolute_difference_in_changes_between_members_as_percent_of_their_mean_size": 8.3}}}, {"quantity": "the mean resistivity of a 10 nm square line with diffuse walls at 295 K, in µΩ cm", "methods_and_checks": ["Plane-wave PAW DFT, on perfect crystals, each at its functional's own 0 K lattice. Each film or square line is a flawless single crystal at 295 K, with the bulk's bands, and with walls that are assumed to scatter every electron diffusely. Grain boundaries, liners, surface states and confinement are left out, so the narrowest widths only show that model's limit. It's solved in the relaxation-time approximation, in which each state takes the transport time of the nearest patch of the Fermi surface in the bulk's full Boltzmann solution for scattering by phonons. A mean is over 192 evenly spread orientations, as for long grains in series. This model passed its lab check on elemental metals' films. With diffuse faces the main method differed from 16 measured rises in resistivity of thin single-crystal films, of 6 elemental metals and nearly all from one laboratory, by 39% on average (12 too low), where our limit for passing is 50%, and gave about half of the one magnet's. It differed from 12 less certain values by a factor of 1.5 on average. An earlier study of this model missed a stricter limit on more films. Lines are unchecked. No compound has a firm check."], "members": [{"member": "MgNiSb (space group F-43m)", "r²SCAN": 18.9, "PBEsol": 18.0, "RPBE": 20.3, "r²SCAN with spin–orbit coupling": 19.5}, {"member": "MgPdSb (space group F-43m)", "r²SCAN": 21.3, "PBEsol": 20.7, "RPBE": 23.7, "r²SCAN with spin–orbit coupling": 22.5}, {"member": "MgPtSb (space group F-43m)", "r²SCAN": 22.7, "PBEsol": 22.9, "RPBE": 27.1, "r²SCAN with spin–orbit coupling": 24.2}], "agreement": {"margin": 0.2, "all methods": {"on_each_member's_sign": {"agree": 3, "disagree": 0}, "on_each_pair's_order": {"agree": 3, "disagree": 0}}, "PBEsol against r²SCAN": {"on_each_member's_sign": {"agree": 3, "disagree": 0}, "on_each_pair's_order": {"agree": 3, "disagree": 0}, "mean_difference": -0.433, "mean_absolute_difference_as_percent_of_the_mean_size": 2.7, "mean_absolute_difference_in_changes_between_members_as_percent_of_their_mean_size": 28.9}, "RPBE against r²SCAN": {"on_each_member's_sign": {"agree": 3, "disagree": 0}, "on_each_pair's_order": {"agree": 3, "disagree": 0}, "mean_difference": 2.73, "mean_absolute_difference_as_percent_of_the_mean_size": 13.0, "mean_absolute_difference_in_changes_between_members_as_percent_of_their_mean_size": 78.9}, "r²SCAN with spin–orbit coupling against r²SCAN": {"on_each_member's_sign": {"agree": 3, "disagree": 0}, "on_each_pair's_order": {"agree": 3, "disagree": 0}, "mean_difference": 1.1, "mean_absolute_difference_as_percent_of_the_mean_size": 5.2, "mean_absolute_difference_in_changes_between_members_as_percent_of_their_mean_size": 23.7}}}]}